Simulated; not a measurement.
{"formula": "Pt3AgZn6", "space_group": "P2_1/m", "property": "relaxed structure and formation energy", "method": {"name": "r²SCAN", "program": "our DFT code", "known_error": "On alloys and other crystals with few anions or none in our tests, it missed measured formation enthalpies by 0.05 eV per atom and volumes by 1.5% on average. Its competing phases and elements may have used any of our builds. Put on one zero, their energies agreed within 0.13 meV per atom in nine of ten, but about one magnetic run in fifty ended in another state."}, "notes": ["A learned potential took the relaxation's first steps, and DFT finished it. No distortion of lower symmetry was looked for, except any that an order of spins or orbitals brings, so the crystal may be unstable against one.", "The values with spin–orbit coupling rest on a further run, with no atom moved. All the others leave it out. In our tests on six compounds, our DFT code and VASP differed by 0.01 eV per atom on average in the coupling's effect on the formation energy.", "The hull is built from a list of measured and predicted phases of these elements, in the same method. Most of those were relaxed by a learned potential and then loosely by DFT, which in a few left the potential's cell as it was.", "In our tests the cohesive energies of 22 transition metals missed by 0.4 eV per atom on average, and a compound carries its elements' errors in proportion.", "The states at the Fermi level are averaged over about 0.1 eV.", "A label such as Pt1 counts that element's sites, in the structure's order.", "The formation energy is relative to fcc Pt, fcc Ag and hcp Zn.", "Our list of phases has no other structure of this formula, so none was compared."], "structure": {"cell": {"a": 7.292, "b": 4.456, "c": 9.491, "beta": 110.66}, "sites": [["Pt", "2e", 0.0806, 0.25, 0.2186], ["Pt", "2e", 0.3079, 0.25, 0.028], ["Pt", "2e", 0.6776, 0.25, 0.6309], ["Ag", "2e", 0.8857, 0.25, 0.4276], ["Zn", "2e", 0.0837, 0.25, 0.734], ["Zn", "2e", 0.2927, 0.25, 0.5187], ["Zn", "2e", 0.4842, 0.25, 0.3264], ["Zn", "2e", 0.4929, 0.25, 0.8292], ["Zn", "2e", 0.6958, 0.25, 0.1268], ["Zn", "2e", 0.8936, 0.25, 0.9273]], "relaxed_in": "r²SCAN", "before_relaxation": {"source": "a guess, made by putting other elements into a known structure and scaling its cell", "space_group": "P2_1/m", "cell": {"a": 7.364, "b": 4.49, "c": 9.656, "beta": 110.47}, "sites": [["Pt", "2e", 0.0957, 0.25, 0.226], ["Pt", "2e", 0.2993, 0.25, 0.0291], ["Pt", "2e", 0.686, 0.25, 0.6292], ["Ag", "2e", 0.8955, 0.25, 0.4313], ["Zn", "2e", 0.0757, 0.25, 0.725], ["Zn", "2e", 0.2861, 0.25, 0.5188], ["Zn", "2e", 0.4871, 0.25, 0.3294], ["Zn", "2e", 0.5, 0.25, 0.8343], ["Zn", "2e", 0.7051, 0.25, 0.1329], ["Zn", "2e", 0.8979, 0.25, 0.9281]]}}, "values": {"formation_energy_eV_per_atom": -0.394, "energy_above_hull_meV_per_atom": 67, "cohesive_energy_eV_per_atom": 3.27, "band_gap_eV": 0.0, "states_at_fermi_level_per_eV_per_atom": 0.29, "unenhanced_sommerfeld_coefficient_mJ_per_K2_per_mol_of_atoms": 0.67, "density_g_per_cm3": 12.49, "volume_Å3_per_atom": 14.43, "magnetic_order": "none", "formation_energy_with_spin_orbit_eV_per_atom": -0.372, "band_gap_with_spin_orbit_eV": 0.0, "states_at_fermi_level_with_spin_orbit_per_eV_per_atom": 0.29, "dimensions_of_bonding": 3, "is_polar": false, "nearest_neighbours_Å": {"Pt–Zn": 2.62, "Ag–Zn": 2.7}, "neighbours": {"Pt1": "8 Zn at 2.62 to 2.75 Å, 1 Ag at 2.82 Å and 3 Pt (1 at 2.85 and 2 at 2.89 Å) [anticuboctahedron]", "Pt2": "11 Zn at 2.65 to 2.83 Å and 1 Pt at 2.85 Å [anticuboctahedron]", "Pt3": "9 Zn at 2.62 to 2.77 Å, 1 Ag at 2.84 Å and 2 Pt at 2.89 Å [anticuboctahedron]", "Ag": "8 Zn at 2.70 to 2.78 Å, 2 Pt at 2.82 and 2.84 Å and 2 Ag at 2.83 Å [anticuboctahedron]", "Zn1 and Zn2": "4 Pt at 2.63 to 2.77 Å, 5 Zn at 2.66 to 2.95 Å and 3 Ag at 2.72 to 2.78 Å [anticuboctahedron]", "Zn3": "5 Pt at 2.62 to 2.75 Å, 6 Zn at 2.66 to 2.84 Å and 1 Ag at 2.74 Å [anticuboctahedron]", "Zn4": "4 Pt (1 at 2.67, 1 at 2.68 and 2 at 2.74 Å) and 8 Zn at 2.69 to 2.80 Å [anticuboctahedron]", "Zn5": "4 Pt (1 at 2.63, 1 at 2.65 and 2 at 2.66 Å), 7 Zn at 2.69 to 2.83 Å and 1 Ag at 2.70 Å [anticuboctahedron]", "Zn6": "7 Pt at 2.62 to 2.83 Å and 5 Zn at 2.66 to 2.79 Å [anticuboctahedron]"}, "lowest_mixture_of_other_formulas": [{"formula": "PtZn2", "space_group": "Cmcm", "share_of_atoms": 0.9, "formation_energy_eV_per_atom": -0.512, "structure_is_from": "Alexandria"}, {"formula": "Ag", "share_of_atoms": 0.1}], "energy_above_that_mixture_meV_per_atom": 67}, "notes_on_the_results": {"notes": ["No lower state came from starting with parallel spins."]}, "run_times": {"relaxation_and_ground_state": ["The learned potential PET-MAD, first guess at the structure, which DFT may not use (20 atoms): 15 s on 4 vCPUs (Intel Xeon).", "Our DFT code, r²SCAN single point (20 atoms, 36 k-points, spin-polarised): 48 s on 4 vCPUs (Intel Xeon).", "Our DFT code, r²SCAN single point, 4 runs (20 atoms): from 7 s (120 k-points, light settings) to 38 s (120 k-points, spin-polarised, light settings) on 16 vCPUs (Intel Xeon), summing to 92 s.", "Our DFT code, r²SCAN relaxation, 2 runs (20 atoms): 24 s (140 k-points, 5 steps) and 46 s (320 k-points, 4 steps) on 16 vCPUs (Intel Xeon).", "Our DFT code, r²SCAN single point with band energies (20 atoms, 144 k-points, bands at 234 k-points): 45 s on 16 vCPUs (Intel Xeon).", "Our DFT code, r²SCAN single point with density of states (20 atoms, 72 k-points, 576-point k-mesh for the density of states): 31 s on 16 vCPUs (Intel Xeon).", "Our DFT code, r²SCAN+SOC single point with density of states (20 atoms, 72 k-points, 576-point k-mesh for the density of states): 2.4 min on 16 vCPUs (Intel Xeon).", "Together these used 1.8 vCPU-hours."]}}